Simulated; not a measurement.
{"material": "amorphous Hf₀.₆La₀.₄O₁.₈ on Ge", "family": "amorphous insulators on silicon, germanium and other cubic channels", "design": {"channel": "Ge", "host": "Hf", "guest": "La", "share": 0.4, "nitrogen": 0}, "what": "one periodic stack of amorphous Hf₀.₆La₀.₄O₁.₈ and Ge(001), with two interfaces", "formula": "Hf24La16Ge88O88", "method": "A stack is periodic, with two abrupt interfaces on Ge(001), and has no native oxide, interlayer, hydrogen or fixed charge. The insulator has just enough extra anions to take the electrons of the faces' cut bonds. The insulator was melted and quenched between the faces by the learned potential PET-MAD, with every mass set to 25 u, under restraints that keep the channel whole, its back bonds free of anions, the anions apart and the film unpolarised. Then r²SCAN relaxed it for up to about eight steps at one k-point, with the channel's inner planes held, and lined up the two sides by the potentials at their atoms. The insulator's edges are medians over 6 cells of the glass alone, which PET-MAD quenched and r²SCAN relaxed. They are from PBE0 with 1/ε∞ of exact exchange, in one snapshot of PET-MAD's zero-point and 300 K vibrations. The channel's edges are HSE06's at r²SCAN's lattice, with the valence edge raised as spin–orbit coupling raises r²SCAN's. The code is our DFT code, but for the channel's lattice and spin–orbit shift and the glass's ε∞, which are VASP's.", "check_against_measurements": {"summary": "This method failed its check, against internal photoemission from one group on 12 channels and photoemission from seven groups on silicon. Between channels, a change in the insulator's conduction edge over the channel's valence edge was 0.68 eV off (root mean square), where 0.5 was allowed and predicting no change gives 0.70. A change of insulator was 0.69 eV off for electrons, against 0.64, and 0.87 for holes, against 0.92. Without silica, both were about twice as far off as predicting no change. Against internal photoemission, the conduction edges of insulators other than silica lay 0.5 eV too low on silicon, on average, and 0.5 eV too high on germanium. Barriers for holes were 0.7 eV too high on average, and Al₂O₃'s and HfO₂'s on silicon 0.9 to 2.3 eV too high. Nine of the alloy channels weren't compared, SiGe among them. The channel's gap, which the barrier for electrons subtracts, is unchecked, as are the density, the permittivity and the bonds.", "properties": {}}, "caveats": ["The potential feels no long-range field, and it sets where the ions near the interface end up, and so the interface's dipole. Melting eight pairs again in r²SCAN moved their mean barriers by up to 0.7 eV, and the standard errors leave that out.", "A stack has a gap if r²SCAN gives it over 0.3 eV at its one k-point. The others are averaged in, and the mean is unsound if they are the majority.", "By our own rule, a cell is partly crystallised if its cations' strongest Bragg peak is over half a perfect crystal's. Glassy ones have 0.15 to 0.4 of it, and some lie between.", "The hybrid's gaps of these glasses can miss those of real films by about 2 eV either way. Silica's is 9.9 eV against a measured 8.9 (Afanas'ev and Stesmans, 2000)."], "against_photoemission": "This very pair wasn't compared. In the check's Hf₂La₂O₇ on Ge, the insulator's conduction edge over the channel's valence edge is 0.71 eV above one group's measured value, and the barrier for holes is 0.65 eV below what follows from that group's gap of the insulator. This design may miss by another amount.", "this_stack": {"electron_barrier_ev": 3.17, "hole_barrier_ev": 2.045, "r2scan_gap_at_one_k_point_ev": 0.299}, "mean_of_all_stacks": {"electron_barrier_ev": 2.794, "hole_barrier_ev": 2.423, "percent_with_a_gap": 70.0}, "partly_crystallised": false, "strongest_bragg_peak_of_the_cations": 0.246, "mean_atom_of_the_channel_faces": {"bonds_to_insulator_anions": 2.0, "bonds_to_insulator_cations": 0.062, "bonds_along_the_face": 0.0, "share_with_under_four_bonds": 0.0}, "largest_force_left_ev_angstrom": 0.049, "quench_ps": 13.8, "structure_from_learned_potential": {"lattice_angstrom": [[11.361, 0.0, 0.0], [0.0, 11.361, 0.0], [0.0, 0.0, 31.351]], "sites_fractional": [["Ge", 0.0147, 0.014, 0.459], ["Ge", 0.233, 0.2446, 0.4562], ["Ge", 0.9942, 0.5082, 0.456], ["Ge", 0.2146, 0.7153, 0.4561], ["Ge", 0.4787, 0.0349, 0.4503], ["Ge", 0.7209, 0.2396, 0.4522], ["Ge", 0.5128, 0.4918, 0.4577], ["Ge", 0.7026, 0.7177, 0.4517], ["Ge", 0.1117, 0.3716, 0.41], ["Ge", 0.3507, 0.1396, 0.4013], ["Ge", 0.1173, 0.8702, 0.4112], ["Ge", 0.3673, 0.6102, 0.4129], ["Ge", 0.6199, 0.3759, 0.404], ["Ge", 0.873, 0.1223, 0.4124], ["Ge", 0.5984, 0.8727, 0.4116], ["Ge", 0.863, 0.6238, 0.4089], ["Ge", 0.9916, 0.2468, 0.3638], ["Ge", 0.2419, 0.9917, 0.3625], ["Ge", 0.9932, 0.7478, 0.3644], ["Ge", 0.2442, 0.4924, 0.3645], ["Ge", 0.4962, 0.2491, 0.3605], ["Ge", 0.7433, 0.9935, 0.3668], ["Ge", 0.4867, 0.743, 0.3644], ["Ge", 0.7491, 0.4987, 0.3617], ["Ge", 0.125, 0.125, 0.3171], ["Ge", 0.375, 0.375, 0.3171], ["Ge", 0.125, 0.625, 0.3171], ["Ge", 0.375, 0.875, 0.3171], ["Ge", 0.625, 0.125, 0.3171], ["Ge", 0.875, 0.375, 0.3171], ["Ge", 0.625, 0.625, 0.3171], ["Ge", 0.875, 0.875, 0.3171], ["Ge", 0.0, 0.0, 0.2718], ["Ge", 0.25, 0.25, 0.2718], ["Ge", 0.0, 0.5, 0.2718], ["Ge", 0.25, 0.75, 0.2718], ["Ge", 0.5, 0.0, 0.2718], ["Ge", 0.75, 0.25, 0.2718], ["Ge", 0.5, 0.5, 0.2718], ["Ge", 0.75, 0.75, 0.2718], ["Ge", 0.125, 0.375, 0.2265], ["Ge", 0.375, 0.125, 0.2265], ["Ge", 0.125, 0.875, 0.2265], ["Ge", 0.375, 0.625, 0.2265], ["Ge", 0.625, 0.375, 0.2265], ["Ge", 0.875, 0.125, 0.2265], ["Ge", 0.625, 0.875, 0.2265], ["Ge", 0.875, 0.625, 0.2265], ["Ge", 0.0, 0.25, 0.1812], ["Ge", 0.25, 0.0, 0.1812], ["Ge", 0.0, 0.75, 0.1812], ["Ge", 0.25, 0.5, 0.1812], ["Ge", 0.5, 0.25, 0.1812], ["Ge", 0.75, 0.0, 0.1812], ["Ge", 0.5, 0.75, 0.1812], ["Ge", 0.75, 0.5, 0.1812], ["Ge", 0.125, 0.125, 0.1359], ["Ge", 0.375, 0.375, 0.1359], ["Ge", 0.125, 0.625, 0.1359], ["Ge", 0.375, 0.875, 0.1359], ["Ge", 0.625, 0.125, 0.1359], ["Ge", 0.875, 0.375, 0.1359], ["Ge", 0.625, 0.625, 0.1359], ["Ge", 0.875, 0.875, 0.1359], ["Ge", 0.0118, 0.9942, 0.0871], ["Ge", 0.2552, 0.2428, 0.0887], ["Ge", 0.0023, 0.5025, 0.0897], ["Ge", 0.2553, 0.7447, 0.0912], ["Ge", 0.4988, 0.0033, 0.09], ["Ge", 0.7597, 0.2422, 0.0868], ["Ge", 0.5163, 0.4893, 0.0898], ["Ge", 0.7564, 0.7449, 0.0911], ["Ge", 0.1346, 0.3777, 0.0465], ["Ge", 0.3752, 0.1141, 0.0387], ["Ge", 0.1387, 0.8604, 0.0409], ["Ge", 0.3932, 0.6246, 0.0502], ["Ge", 0.6478, 0.3749, 0.0387], ["Ge", 0.8907, 0.118, 0.0391], ["Ge", 0.6392, 0.8839, 0.0511], ["Ge", 0.8927, 0.64, 0.0431], ["Ge", 0.0062, 0.269, 0.9974], ["Ge", 0.2874, 0.9478, 0.9899], ["Ge", 0.9852, 0.7939, 0.988], ["Ge", 0.2858, 0.4897, 0.006], ["Ge", 0.4956, 0.261, 0.9988], ["Ge", 0.7648, 0.9777, 0.9971], ["Ge", 0.5173, 0.7582, 0.0086], ["Ge", 0.8011, 0.4948, 0.994], ["O", 0.6362, 0.1988, 0.7642], ["La", 0.7561, 0.6274, 0.7262], ["O", 0.7762, 0.5324, 0.6589], ["O", 0.0363, 0.0396, 0.6273], ["O", 0.9475, 0.3921, 0.8754], ["O", 0.8248, 0.838, 0.9743], ["O", 0.1163, 0.9942, 0.7227], ["Hf", 0.4844, 0.1506, 0.7979], ["La", 0.4339, 0.4432, 0.9109], ["O", 0.4208, 0.7347, 0.8842], ["Hf", 0.3032, 0.6841, 0.8393], ["O", 0.4211, 0.3071, 0.7752], ["Hf", 0.5215, 0.8386, 0.9161], ["O", 0.7523, 0.809, 0.4916], ["La", 0.8991, 0.3426, 0.7775], ["O", 0.1059, 0.6907, 0.6123], ["La", 0.0954, 0.4686, 0.9188], ["O", 0.7504, 0.4539, 0.8147], ["Hf", 0.7288, 0.1433, 0.7131], ["Hf", 0.1016, 0.5429, 0.7326], ["La", 0.9377, 0.1892, 0.8883], ["O", 0.4001, 0.3631, 0.665], ["O", 0.3107, 0.6241, 0.5891], ["Hf", 0.8707, 0.3837, 0.6609], ["O", 0.94, 0.4616, 0.6016], ["Hf", 0.5506, 0.8944, 0.7612], ["O", 0.5501, 0.963, 0.6368], ["O", 0.1489, 0.0988, 0.4721], ["O", 0.6771, 0.9685, 0.7198], ["O", 0.4191, 0.8572, 0.9781], ["O", 0.1685, 0.5779, 0.8615], ["O", 0.0384, 0.8052, 0.5543], ["Hf", 0.6547, 0.1876, 0.6157], ["O", 0.145, 0.4832, 0.5469], ["O", 0.252, 0.9574, 0.9349], ["O", 0.0731, 0.247, 0.9474], ["Hf", 0.0493, 0.8287, 0.7227], ["O", 0.4339, 0.7601, 0.7963], ["Hf", 0.6301, 0.1417, 0.9027], ["O", 0.594, 0.1423, 0.4632], ["O", 0.4015, 0.5289, 0.8414], ["O", 0.219, 0.9834, 0.5701], ["O", 0.588, 0.994, 0.812], ["O", 0.7542, 0.3287, 0.7072], ["O", 0.5466, 0.5728, 0.7501], ["O", 0.58, 0.1935, 0.6743], ["O", 0.7997, 0.8689, 0.5959], ["O", 0.0974, 0.0472, 0.8754], ["La", 0.5918, 0.6229, 0.8265], ["La", 0.3863, 0.0016, 0.6761], ["Hf", 0.1659, 0.6532, 0.5515], ["O", 0.4111, 0.0671, 0.5002], ["O", 0.1621, 0.5188, 0.6707], ["O", 0.0357, 0.2911, 0.6527], ["La", 0.7856, 0.9241, 0.8254], ["O", 0.792, 0.5559, 0.9414], ["Hf", 0.0929, 0.8953, 0.903], ["O", 0.2663, 0.7411, 0.5073], ["O", 0.4744, 0.4025, 0.5007], ["O", 0.1043, 0.2177, 0.548], ["O", 0.9099, 0.1532, 0.7213], ["O", 0.264, 0.5402, 0.9535], ["O", 0.6091, 0.5129, 0.8871], ["O", 0.4386, 0.0352, 0.7483], ["O", 0.2535, 0.8525, 0.6447], ["Hf", 0.8172, 0.7284, 0.9158], ["O", 0.001, 0.6994, 0.9421], ["O", 0.1752, 0.811, 0.8515], ["La", 0.779, 0.4497, 0.5508], ["O", 0.9153, 0.4409, 0.4961], ["O", 0.9387, 0.9683, 0.5031], ["O", 0.7474, 0.7603, 0.6769], ["O", 0.3714, 0.228, 0.5555], ["Hf", 0.2316, 0.3421, 0.6761], ["O", 0.1869, 0.7184, 0.714], ["La", 0.0072, 0.6758, 0.8243], ["O", 0.5121, 0.208, 0.8594], ["La", 0.2569, 0.3966, 0.8107], ["O", 0.2587, 0.6028, 0.7777], ["O", 0.6767, 0.8056, 0.8851], ["O", 0.6859, 0.7755, 0.7814], ["La", 0.5363, 0.3647, 0.7195], ["O", 0.2297, 0.3504, 0.6112], ["O", 0.6925, 0.0526, 0.9569], ["Hf", 0.2437, 0.1196, 0.535], ["O", 0.7898, 0.2954, 0.6113], ["O", 0.2647, 0.3394, 0.8864], ["O", 0.9509, 0.4577, 0.7143], ["O", 0.7725, 0.0808, 0.6506], ["O", 0.5777, 0.3269, 0.5789], ["O", 0.9905, 0.8777, 0.7854], ["La", 0.3215, 0.1355, 0.894], ["O", 0.5922, 0.7227, 0.9609], ["Hf", 0.2535, 0.6696, 0.65], ["La", 0.3981, 0.4247, 0.5872], ["O", 0.9908, 0.835, 0.6645], ["O", 0.7066, 0.2933, 0.5044], ["O", 0.1917, 0.3819, 0.7376], ["O", 0.4987, 0.0064, 0.9042], ["O", 0.3915, 0.6014, 0.68], ["O", 0.3069, 0.1237, 0.8222], ["O", 0.506, 0.2378, 0.9429], ["O", 0.2244, 0.1652, 0.6811], ["Hf", 0.865, 0.8297, 0.5393], ["O", 0.4514, 0.8193, 0.7136], ["O", 0.092, 0.6237, 0.4767], ["O", 0.9267, 0.8404, 0.8798], ["O", 0.968, 0.6747, 0.7443], ["O", 0.9906, 0.1894, 0.8144], ["O", 0.6168, 0.1038, 0.5621], ["Hf", 0.7748, 0.4493, 0.879], ["O", 0.838, 0.6561, 0.5544], ["O", 0.839, 0.6266, 0.8646], ["O", 0.3951, 0.3831, 0.9895], ["O", 0.7697, 0.0742, 0.8703], ["O", 0.9157, 0.3922, 0.9789], ["O", 0.6215, 0.5979, 0.4769], ["Hf", 0.0498, 0.1219, 0.6802], ["La", 0.8946, 0.6738, 0.6257], ["Hf", 0.7076, 0.9163, 0.6507], ["O", 0.0274, 0.9297, 0.9612], ["Hf", 0.5337, 0.2144, 0.5266], ["O", 0.0452, 0.4855, 0.7924], ["La", 0.1221, 0.0452, 0.7979], ["Hf", 0.0784, 0.3564, 0.5837], ["O", 0.7395, 0.2878, 0.9024], ["Hf", 0.3968, 0.6657, 0.7383], ["Hf", 0.1108, 0.8923, 0.6087]]}, "structure_after_r2scan": {"lattice_angstrom": [[11.361, 0.0, 0.0], [0.0, 11.361, 0.0], [0.0, 0.0, 31.351]], "sites_fractional": [["Ge", 0.0182, 0.0181, 0.4598], ["Ge", 0.2353, 0.2492, 0.4581], ["Ge", 0.9969, 0.5094, 0.4563], ["Ge", 0.2165, 0.7175, 0.4565], ["Ge", 0.4802, 0.0382, 0.4517], ["Ge", 0.7227, 0.2398, 0.4531], ["Ge", 0.5167, 0.4948, 0.4583], ["Ge", 0.7038, 0.7226, 0.4527], ["Ge", 0.1145, 0.3714, 0.4093], ["Ge", 0.3515, 0.1419, 0.4019], ["Ge", 0.1192, 0.8732, 0.4112], ["Ge", 0.3686, 0.6116, 0.4127], ["Ge", 0.6225, 0.3764, 0.4042], ["Ge", 0.8749, 0.1242, 0.4123], ["Ge", 0.5993, 0.8754, 0.4109], ["Ge", 0.8645, 0.6267, 0.4091], ["Ge", 0.9932, 0.2486, 0.3636], ["Ge", 0.2447, 0.9936, 0.3628], ["Ge", 0.9952, 0.7494, 0.3646], ["Ge", 0.245, 0.4934, 0.3645], ["Ge", 0.4972, 0.2495, 0.3612], ["Ge", 0.7443, 0.9955, 0.367], ["Ge", 0.4881, 0.7438, 0.3645], ["Ge", 0.7507, 0.5004, 0.362], ["Ge", 0.125, 0.125, 0.3171], ["Ge", 0.375, 0.375, 0.3171], ["Ge", 0.125, 0.625, 0.3171], ["Ge", 0.375, 0.875, 0.3171], ["Ge", 0.625, 0.125, 0.3171], ["Ge", 0.875, 0.375, 0.3171], ["Ge", 0.625, 0.625, 0.3171], ["Ge", 0.875, 0.875, 0.3171], ["Ge", 0.0, 0.0, 0.2718], ["Ge", 0.25, 0.25, 0.2718], ["Ge", 0.0, 0.5, 0.2718], ["Ge", 0.25, 0.75, 0.2718], ["Ge", 0.5, 0.0, 0.2718], ["Ge", 0.75, 0.25, 0.2718], ["Ge", 0.5, 0.5, 0.2718], ["Ge", 0.75, 0.75, 0.2718], ["Ge", 0.125, 0.375, 0.2265], ["Ge", 0.375, 0.125, 0.2265], ["Ge", 0.125, 0.875, 0.2265], ["Ge", 0.375, 0.625, 0.2265], ["Ge", 0.625, 0.375, 0.2265], ["Ge", 0.875, 0.125, 0.2265], ["Ge", 0.625, 0.875, 0.2265], ["Ge", 0.875, 0.625, 0.2265], ["Ge", 0.0, 0.25, 0.1812], ["Ge", 0.25, 0.0, 0.1812], ["Ge", 0.0, 0.75, 0.1812], ["Ge", 0.25, 0.5, 0.1812], ["Ge", 0.5, 0.25, 0.1812], ["Ge", 0.75, 0.0, 0.1812], ["Ge", 0.5, 0.75, 0.1812], ["Ge", 0.75, 0.5, 0.1812], ["Ge", 0.125, 0.125, 0.1359], ["Ge", 0.375, 0.375, 0.1359], ["Ge", 0.125, 0.625, 0.1359], ["Ge", 0.375, 0.875, 0.1359], ["Ge", 0.625, 0.125, 0.1359], ["Ge", 0.875, 0.375, 0.1359], ["Ge", 0.625, 0.625, 0.1359], ["Ge", 0.875, 0.875, 0.1359], ["Ge", 0.0104, 0.9959, 0.0879], ["Ge", 0.2552, 0.2433, 0.0893], ["Ge", 0.0008, 0.5034, 0.0902], ["Ge", 0.2528, 0.7468, 0.0921], ["Ge", 0.4977, 0.0042, 0.0909], ["Ge", 0.7583, 0.2435, 0.0872], ["Ge", 0.515, 0.4902, 0.0904], ["Ge", 0.7557, 0.7453, 0.092], ["Ge", 0.133, 0.378, 0.0477], ["Ge", 0.3763, 0.1177, 0.0392], ["Ge", 0.1367, 0.8643, 0.0417], ["Ge", 0.3891, 0.626, 0.0517], ["Ge", 0.6466, 0.3771, 0.0388], ["Ge", 0.8883, 0.1183, 0.0394], ["Ge", 0.6354, 0.8824, 0.0523], ["Ge", 0.892, 0.6435, 0.0437], ["Ge", 0.0038, 0.2723, 0.9991], ["Ge", 0.286, 0.9543, 0.9924], ["Ge", 0.984, 0.7977, 0.9895], ["Ge", 0.2825, 0.4917, 0.0079], ["Ge", 0.4929, 0.2661, 0.9999], ["Ge", 0.7596, 0.9778, 0.9988], ["Ge", 0.5097, 0.7608, 0.0105], ["Ge", 0.8004, 0.4995, 0.9959], ["O", 0.6354, 0.2036, 0.7639], ["La", 0.7582, 0.6282, 0.7263], ["O", 0.7736, 0.5357, 0.6581], ["O", 0.0353, 0.0428, 0.6283], ["O", 0.9453, 0.3942, 0.8773], ["O", 0.8226, 0.8387, 0.9776], ["O", 0.1129, 0.9995, 0.7232], ["Hf", 0.484, 0.156, 0.7975], ["La", 0.4316, 0.4542, 0.912], ["O", 0.4207, 0.7396, 0.8856], ["Hf", 0.3043, 0.6894, 0.8397], ["O", 0.4228, 0.3137, 0.7758], ["Hf", 0.5229, 0.841, 0.9175], ["O", 0.7465, 0.8159, 0.4926], ["La", 0.8966, 0.347, 0.7778], ["O", 0.105, 0.695, 0.6127], ["La", 0.096, 0.4714, 0.9188], ["O", 0.7494, 0.4574, 0.8163], ["Hf", 0.7273, 0.1481, 0.7127], ["Hf", 0.1, 0.5481, 0.7335], ["La", 0.9353, 0.1916, 0.8888], ["O", 0.399, 0.3678, 0.6657], ["O", 0.3088, 0.6271, 0.5896], ["Hf", 0.8709, 0.3891, 0.6614], ["O", 0.9396, 0.4674, 0.6023], ["Hf", 0.5512, 0.8982, 0.762], ["O", 0.5479, 0.9618, 0.6381], ["O", 0.15, 0.103, 0.4739], ["O", 0.6767, 0.9735, 0.7203], ["O", 0.4151, 0.8634, 0.9809], ["O", 0.1687, 0.5839, 0.863], ["O", 0.0366, 0.8103, 0.5549], ["Hf", 0.6583, 0.191, 0.6155], ["O", 0.1409, 0.4891, 0.5467], ["O", 0.2487, 0.9671, 0.938], ["O", 0.067, 0.249, 0.949], ["Hf", 0.0478, 0.8335, 0.7234], ["O", 0.435, 0.7638, 0.7971], ["Hf", 0.6283, 0.1439, 0.9035], ["O", 0.5952, 0.1449, 0.4635], ["O", 0.4004, 0.5337, 0.843], ["O", 0.221, 0.9895, 0.5724], ["O", 0.5889, 0.9984, 0.8124], ["O", 0.7537, 0.3357, 0.7079], ["O", 0.546, 0.5773, 0.7506], ["O", 0.5832, 0.2006, 0.6737], ["O", 0.7981, 0.8704, 0.5965], ["O", 0.0981, 0.0523, 0.8767], ["La", 0.5926, 0.6249, 0.8266], ["La", 0.3828, 0.0039, 0.677], ["Hf", 0.1654, 0.6572, 0.5523], ["O", 0.4126, 0.069, 0.5011], ["O", 0.1602, 0.5241, 0.6718], ["O", 0.0366, 0.2974, 0.653], ["La", 0.7872, 0.927, 0.8258], ["O", 0.7889, 0.5577, 0.9434], ["Hf", 0.0956, 0.9013, 0.9038], ["O", 0.2663, 0.7452, 0.5076], ["O", 0.4791, 0.4087, 0.502], ["O", 0.1075, 0.2212, 0.5501], ["O", 0.9089, 0.162, 0.7211], ["O", 0.2606, 0.5466, 0.9564], ["O", 0.609, 0.5164, 0.8885], ["O", 0.4366, 0.0389, 0.7497], ["O", 0.2505, 0.8563, 0.6461], ["Hf", 0.8213, 0.7305, 0.9168], ["O", 0.9972, 0.6973, 0.9456], ["O", 0.1776, 0.8166, 0.8535], ["La", 0.7804, 0.4531, 0.5514], ["O", 0.9183, 0.4421, 0.4961], ["O", 0.9384, 0.9712, 0.5026], ["O", 0.748, 0.7637, 0.6779], ["O", 0.3735, 0.2322, 0.5567], ["Hf", 0.2304, 0.3473, 0.6766], ["O", 0.1849, 0.7226, 0.7147], ["La", 0.0081, 0.6806, 0.8251], ["O", 0.5126, 0.2082, 0.86], ["La", 0.2569, 0.3991, 0.8113], ["O", 0.2569, 0.6097, 0.7792], ["O", 0.6783, 0.8079, 0.8879], ["O", 0.688, 0.7803, 0.7826], ["La", 0.5379, 0.3713, 0.7197], ["O", 0.2295, 0.3605, 0.6117], ["O", 0.6865, 0.0515, 0.9589], ["Hf", 0.2455, 0.123, 0.5365], ["O", 0.7931, 0.2982, 0.6117], ["O", 0.2638, 0.3462, 0.8889], ["O", 0.9477, 0.466, 0.7147], ["O", 0.772, 0.0826, 0.6507], ["O", 0.5814, 0.3321, 0.5788], ["O", 0.9892, 0.8846, 0.7868], ["La", 0.3217, 0.1414, 0.8943], ["O", 0.5826, 0.7213, 0.9634], ["Hf", 0.2514, 0.6733, 0.6507], ["La", 0.4007, 0.4304, 0.5889], ["O", 0.9897, 0.8379, 0.6654], ["O", 0.7101, 0.2946, 0.5048], ["O", 0.19, 0.3873, 0.7383], ["O", 0.4957, 0.0088, 0.9065], ["O", 0.3904, 0.6065, 0.6804], ["O", 0.3039, 0.1362, 0.8225], ["O", 0.504, 0.2424, 0.9444], ["O", 0.2233, 0.1704, 0.6817], ["Hf", 0.8629, 0.8334, 0.5398], ["O", 0.4478, 0.8247, 0.7151], ["O", 0.0942, 0.6258, 0.4754], ["O", 0.9305, 0.8426, 0.8818], ["O", 0.9672, 0.6807, 0.7459], ["O", 0.9862, 0.1921, 0.8154], ["O", 0.6162, 0.1075, 0.5622], ["Hf", 0.773, 0.451, 0.8805], ["O", 0.8382, 0.6599, 0.5532], ["O", 0.8413, 0.6281, 0.8665], ["O", 0.3931, 0.3877, 0.992], ["O", 0.7685, 0.0746, 0.873], ["O", 0.9139, 0.3962, 0.9827], ["O", 0.6248, 0.601, 0.4765], ["Hf", 0.0491, 0.1275, 0.6805], ["La", 0.8927, 0.679, 0.6256], ["Hf", 0.7058, 0.9185, 0.6516], ["O", 0.0269, 0.9308, 0.9627], ["Hf", 0.5346, 0.2194, 0.5273], ["O", 0.0438, 0.4897, 0.7933], ["La", 0.121, 0.0511, 0.7983], ["Hf", 0.0787, 0.3617, 0.5843], ["O", 0.7377, 0.2899, 0.9046], ["Hf", 0.3953, 0.6707, 0.7387], ["Hf", 0.1096, 0.8967, 0.6093]]}, "definitions": "The barrier for holes is the channel's valence edge less the insulator's, and that for electrons is the insulator's conduction edge less the channel's. By our own rule, the glass's valence edge passes over one filled level for every 20 anions, which in oxides usually puts it 0.2 to 0.7 eV under the highest, and with nitrogen can put it further. Its conduction edge passes over up to as many empty levels that are spread over fewer than ten atoms.", "run_times": ["r²SCAN and HSE06 on the channel's crystal in our DFT code (8 atoms): 44 s on 16 vCPUs (Intel Xeon).", "melt, quench and vibrations of the glass with PET-MAD, 6 runs (98 atoms): 1,473 to 1,861 s each on 4 vCPUs (AMD EPYC).", "r²SCAN relaxation of the glass in our DFT code, 6 runs (98 atoms): 194 to 507 s each on 16 vCPUs (AMD EPYC, Intel Xeon).", "levels of the glass in our DFT code, once with HSE06 and twice with dielectric-dependent PBE0, 6 runs (98 atoms): 481 to 1,260 s each on 16 vCPUs (AMD EPYC, Intel Xeon).", "melt and quench of the insulator on the channel with PET-MAD, 10 runs (216 atoms): 519 to 1,538 s each on 16 vCPUs (AMD EPYC, Intel Xeon).", "r²SCAN relaxation of the stack in our DFT code, 10 runs (216 atoms): 278 to 706 s each on 16 vCPUs (AMD EPYC, Intel Xeon)."]}